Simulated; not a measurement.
{"formula": "La8IrAu2C", "space_group": "P-1", "property": "Mössbauer parameters", "of": {"nucleus": "197Au"}, "method": {"name": "r²SCAN", "program": "dft", "known_error": "Those of linear gold(I) were 11 to 38% too small, and those of square-planar gold(III) up to 1.9 mm/s off, most of all where the measured one is near zero. These runs use the DFT code's usual PAW data, as the ground state did."}, "notes": ["The hyperfine field rests on the calculated magnetic order, leaves out its orbital and dipolar parts, which can be as large, and isn't given as a value. It has hardly been tested at this nucleus, and may be several times off.", "Spin–orbit coupling is left out, which can move the gradients at and beside Ir and Au. In our tests it moved some heavy elements' by next to nothing, and Bi's in Bi₂Se₃ by over half.", "The gradients are those of the magnetic state, whose order, uneven filling of the orbitals or slight distortion can give a site a gradient or an asymmetry that the structure's symmetry forbids.", "The line was fitted to shifts from −1.47 to +2.45 mm/s, so one outside that range may be further off.", "The remaining notes are on the crystal's structure and ground state.", "r²SCAN can give a metal moments that are too large, or that the real one lacks, and can choose the wrong order."], "structure": {"cell": {"a": 6.749, "b": 7.223, "c": 7.804, "alpha": 95.9, "beta": 103.17, "gamma": 92.54}, "sites": [["La", "2i", 0.1647, 0.6977, 0.4222], ["La", "2i", 0.2239, 0.6292, 0.9649], ["La", "2i", 0.2388, 0.1849, 0.3143], ["La", "2i", 0.2709, 0.0887, 0.7856], ["Ir", "1a", 0, 0, 0], ["Au", "2i", 0.4394, 0.4624, 0.6867], ["C", "1b", 0, 0, 0.5]], "relaxed_in": "r²SCAN", "starting_structure": "a calculated one from the Alexandria database"}, "values": {"sites": {"Au": {"isomer_shift_mm_per_s": null, "quadrupole_splitting_mm_per_s": -1.54, "Vzz_1e21_V_per_m2": -13.4, "asymmetry": 0.69, "Vzz_axis": "at 78° to its shortest bond (to La)", "contact_hyperfine_field_T": null}}}, "ground_state": {"method": "r²SCAN", "program": "dft", "energy_above_hull_meV_per_atom": 75, "magnetic_order": "ferromagnetic"}, "notes_on_the_results": {"notes": ["The parameters are for atoms at rest. Velocities are for the γ ray of 77.3 keV. The splitting has the sign of eQVzz, for the ground level's tabulated quadrupole moment Q of +547 mb (Stone, IAEA, INDC(NDS)-0833, 2021).", "At Au the isomer shift comes out as +7.45 mm/s.", "At Au the calculation gives a contact hyperfine field of +21.5 T, counted as positive along the crystal's net spin moment.", "The isomer shift is against a source in Pt, from the density at the nucleus by a straight line that is fitted to the measured shifts of 12 sites. It misses those by nearly a fifth of their range, so the shift isn't given as a value."]}, "run_times": {"this_property": ["r²SCAN single point with electric field gradients (12 atoms, 560 k-points, spin-polarised): 12 min on 16 vCPUs (Intel Xeon).", "r²SCAN single point with electric field gradients on a coarser k-mesh as a check (12 atoms, 280 k-points, spin-polarised): 4.7 min on 16 vCPUs (Intel Xeon).", "Together these used 4.4 vCPU-hours."]}}